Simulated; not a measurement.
{"formula": "YAlF6", "space_group": "Fm-3m", "property": "point defect", "of": {"defect": "Si on Al's site"}, "method": {"name": "HSE06 supercell at one k-point, with the atoms held where r²SCAN left them after a search in PBEsol, and corrected for its size", "program": "VASP 6.6.1, with our DFT code for the band gap and the permittivities, and pydefect 0.10.1 for the correction"}, "notes": ["Only the nearest neighbours are listed, so longer bonds may be left out.", "The remaining notes are on the crystal's structure and ground state.", "The gap of a halide in r²SCAN is typically 25 to 35% too narrow, by our tests."], "caution": "Some of these results are doubtful; see the notes after them.", "values": {"host_band_gap_eV": 9.56, "stable_charges": null, "transition_levels": [{"charges": "+1/-1", "above_valence_band_eV": null, "below_conduction_band_eV": null}, {"charges": "-1/-3", "above_valence_band_eV": null, "below_conduction_band_eV": null}]}, "structure": {"cell": {"a": 7.949}, "sites": [["Y", "4a", 0, 0, 0], ["Al", "4b", 0.5, 0.5, 0.5], ["F", "24e", 0.273, 0, 0]], "relaxed_in": "r²SCAN", "starting_structure": "a calculated one from the Alexandria database"}, "ground_state": {"method": "r²SCAN", "program": "our DFT code", "energy_above_hull_meV_per_atom": 43, "magnetic_order": "none"}, "notes_on_the_results": {"notes": ["Charges from +1 to −3 were calculated, in a supercell of 48 atoms whose images lie 9.7 Å apart. There, at one mean-value k-point, away from Γ, VASP relaxed 18 defect structures with PBEsol, and then, with r²SCAN, the best at each charge that the defect held. A relaxation stops, often at its first step in the second functional, once it is predicted to gain under 4 meV more in the first or 8 meV in the second, and that gain is counted. One that runs out of steps may have up to 50 meV left. The size correction (after Kumagai and Oba) uses a static permittivity of 5.1.", "VASP then ran HSE06 on five of the defect's structures and on the perfect cell, with the atoms held. Those are the states that were stable in r²SCAN or might become so, and the hybrid hasn't tested any other charge. The valence-band top is the perfect cell's highest level, moved by r²SCAN's step from its k-point to the true top, and the gap of 9.6 eV is HSE06's by our DFT code.", "The study in r²SCAN has these doubts. At a charge of 0 the electron is loosely trapped. In our tests such ones came out up to 1.1 eV deeper than in HSE06, so that charge's energy and levels aren't settled. At a charge of −3, but for the move of the conduction-band bottom to HSE06's, electrons are bound hardly more deeply than in the perfect crystal, if at all, and may lie on the host. So that charge isn't counted. Whether a charge more negative than −1 is stable isn't known, since that turns on an energy that this method can't give. The hybrid ran only on its structures, so a level beside a charge of −3 isn't settled here either.", "As the Fermi level rises through the gap, the defect's charge seems to go from +1 to −1, then −3. (+1/−1) isn't settled: at a charge of 0, the study in r²SCAN, with self-interaction taken out, traps its electron, and the hybrid binds it less than that study does, and by under 0.6 eV if at all, on a structure from that study. Whatever that state's energy, the charges +1 and −1 cross 8.20 eV above the valence-band top and 1.36 eV below the conduction-band bottom, so the donor level is at least that deep. The charge of −1 may not be stable at all, since the state at a charge of 0 may lie lower. (−1/−3) isn't settled, and came out 9.24 eV above the valence-band top and 0.32 eV below the conduction-band bottom. It takes more than one electron at once (negative U), and there the charge −2 lies 0.41 eV higher.", "Counting from the valence-band top, the study from r²SCAN's energies, in the same gap, has (+1/0) at 7.76 eV; (0/−1) unsettled at 8.55 eV; (−1/−3) at 9.16 eV. That study's energy at a charge of 0 isn't plain r²SCAN's, whose self-interaction tends to spread a carrier. The trapped electron's energy is taken from its orbital, as calculated in the same structure without that carrier. Not all of that study's levels are settled.", "At a charge of +1, it has 6 F at 1.70 Å, where Al had 6 F at 1.80 Å. At a charge of −1, it has 5 F at 1.86 to 1.96 Å, where Al had 6 F at 1.80 Å (of which 1 F is now 3.03 Å away), and lies 0.3 Å off the site, and one F atom has moved 2.1 Å away from the defect's site. At a charge of −3, it has 2 F at 1.79 to 1.82 Å, where Al had 6 F at 1.80 Å (of which 4 F are now 3.06 to 3.29 Å away), and lies 1.5 Å off the site, and 2 F atoms have moved 2.0 to 2.2 Å away from the defect's site.", "With self-interaction taken out, the study in r²SCAN traps an electron 1.80 eV from the conduction-band bottom, at a charge of 0. Methods can differ by half an eV or more on such a carrier, even on one structure.", "At a charge of −3 at least one starting structure didn't settle, or rearranged the whole cell, and is left out.", "These further numbers aren't settled. A state at a charge of 0 isn't counted, since a carrier is bound less than in r²SCAN with its self-interaction taken out. If it is counted, then by HSE06's own states, at +1, 0, −1, −2 and −3, the metastable (+1/0) lies 0.38 eV below the conduction-band bottom.", "HSE06 often makes so wide a gap too narrow, by a few tenths of an eV or, in the widest, by over 2 eV, so levels may lie further from one edge or both than is given, and one just inside the true gap may be missed."], "on_the_method": {"known_error": "Twenty donors' levels were 0.13 eV from measured ones on average, but the eight deeper than 0.1 eV were 0.3 off and the worst 1.2."}}, "run_times": {"this_property": ["Our DFT code, r²SCAN single point (8 atoms, 4×4×4 k-mesh): 6 s on 4 vCPUs (Intel Xeon).", "Our DFT code, HSE06 single point (8 atoms, 4×4×4 k-mesh): 13 s on 16 vCPUs (Intel Xeon).", "Our DFT code, r²SCAN single point with band energies (8 atoms, 5×5×5 k-mesh, bands at 4 k-points): 6 s on 4 vCPUs (Intel Xeon).", "Our DFT code, r²SCAN DFPT Γ-point phonons, permittivity and Born charges with their ground state (8 atoms, 4×4×4 k-mesh, further k-points of its own for the field's response): 30 s on 4 vCPUs (Intel Xeon).", "pydefect, finite-size charge corrections, 29 runs: 1 to 3 s each on 4 vCPUs (AMD EPYC), summing to 67 s.", "Its runs, timed or not, include those on the perfect crystal, and the semilocal search for the defect's structures."]}}